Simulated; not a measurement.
{"formula": "Sr2NiRhO6", "space_group": "Fm-3m", "property": "effective masses", "method": {"name": "r²SCAN+U without spin–orbit coupling or phonons, as the bare bands' conductivity masses, averaged over each edge's carriers at 300 K", "program": "The DFT code and BoltzTraP2 26.3.1"}, "notes": ["The distance to the next band is the least at one k-point, among the states within 0.1 eV of the edge.", "The masses are averaged over magnetic domains.", "The moments are held in their order, which a real crystal may have lost at 300 K. Another order, even of nearly the same energy, can halve or double a heavy mass.", "The magnetic cell is 4 times as large as the crystal's primitive cell. That folds the bands, so the next band can be the same one, brought from another wavevector.", "These masses can depend strongly on the U, and with the same U two codes differed by a quarter in one of our tests. Real carriers in such a crystal may hop as small polarons, which are left out.", "The remaining notes are on the crystal's structure and ground state.", "r²SCAN+U can choose the wrong magnetic order, or give one to a crystal that really has none."], "caution": "Some of these results are doubtful; see the notes after them.", "values": {"electron_mass_mₑ": 4.1, "electron_density_of_states_mass_mₑ": 11, "effective_density_of_conduction_states_at_300_K_per_cm3": 9.3e+20, "distance_to_the_next_conduction_band_of_its_spin_eV": 0.0, "hole_mass_mₑ": 1.2, "hole_density_of_states_mass_mₑ": 2.6, "effective_density_of_valence_states_at_300_K_per_cm3": 1.1e+20, "distance_to_the_next_valence_band_of_its_spin_eV": 0.0}, "structure": {"cell": {"a": 7.834}, "sites": [["Sr", "8c", 0.25, 0.25, 0.25], ["Ni", "4a", 0, 0, 0], ["Rh", "4b", 0.5, 0.5, 0.5], ["O", "24e", 0.2555, 0, 0]], "relaxed_in": "r²SCAN+U (U = 2.4 eV on Ni)", "starting_structure": "a calculated one from the Open Quantum Materials Database"}, "ground_state": {"method": "r²SCAN+U", "program": "dft", "energy_above_hull_meV_per_atom": 6, "magnetic_order": "antiferromagnetic"}, "notes_on_the_results": {"notes": ["HSE06 puts a band edge in another valley, so the masses may differ from these.", "The gap of these bands, 0.45 eV, is well under HSE06's, 1.14, but HSE06 can overstate the gaps of such compounds, so either may be the nearer.", "The real crystal may be a metal, without these band edges.", "The remaining notes are on the crystal's structure and ground state.", "In its magnetic order, a distortion strains the crystal by up to 0.3% and shifts atoms by up to 0.01 Å, which is averaged out in the structure that is given.", "The crystal has moments on Rh, which has no U, and in our tests on such compounds the gap in r²SCAN+U was typically a third of HSE06's.", "The ground state leaves out spin–orbit coupling, which is strong on Rh, and can change or remove the moments, and with them the order and any gap."], "on_the_method": {"known_error": "We have no test on magnets or on bands as narrow as its electrons', whose masses depend strongly on the functional and the U, and whose real carriers often hop as small polarons."}}, "run_times": {"this_property": ["r²SCAN+U single point with band energies, 8 runs (40 atoms, 128 k-points, spin-polarised): from 51 s (bands at 24 k-points) to 3.1 min (bands at 247 k-points) on 16 vCPUs (AMD EPYC), summing to 18 min.", "BoltzTraP2, band interpolation and Boltzmann transport (40 atoms, 32 bands, 416 irreducible k-points): 17 s on 4 vCPUs (AMD EPYC).", "Together these used 4.9 vCPU-hours."]}}